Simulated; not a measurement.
{"formula": "LaRhIrSnP", "space_group": "P4/nmm", "property": "electric field gradients and quadrupole couplings", "method": {"name": "r²SCAN", "program": "dft", "known_error": "These runs use's own PAW data, which differ from the ground state's."}, "notes": ["The gradients are for atoms at rest. Vzz is the tensor's principal value of largest size. A coupling is the size of eQVzz/h, for the isotope's tabulated quadrupole moment Q (Stone, IAEA, INDC(NDS)-0833, 2021).", "Spin–orbit coupling is left out, which can move the gradients at and beside Ir and Sn. In our tests it moved some heavy elements' by next to nothing, and Bi's in Bi₂Se₃ by over half."], "caution": "Some of these results are doubtful; see the notes after them.", "values": {"sites": {"La": {"Vzz_1e21_V_per_m2": 5.24, "asymmetry": 0.0, "isotope": "139La", "quadrupole_coupling_size_MHz": 26.1, "highest_NQR_line_MHz": 5.59}, "Rh": {"Vzz_1e21_V_per_m2": -8.33, "asymmetry": 0.0}, "Ir": {"Vzz_1e21_V_per_m2": -9.99, "asymmetry": 0.0, "Vzz_axis": "along c", "isotope": "191Ir", "quadrupole_coupling_size_MHz": 197, "highest_NQR_line_MHz": 98.5}, "Sn": {"Vzz_1e21_V_per_m2": -12.5, "asymmetry": 0.0}, "P": {"Vzz_1e21_V_per_m2": -3.59, "asymmetry": 0.0}}}, "structure": {"origin_choice": 2, "cell": {"a": 4.138, "c": 11.008}, "sites": [["La", "2c", 0.25, 0.25, 0.2344], ["Rh", "2c", 0.25, 0.25, 0.6702], ["Ir", "2a", 0.75, 0.25, 0], ["Sn", "2b", 0.75, 0.25, 0.5], ["P", "2c", 0.25, 0.25, 0.8781]], "relaxed_in": "r²SCAN", "starting_structure": "a calculated one from the Open Quantum Materials Database"}, "ground_state": {"method": "r²SCAN", "program": "dft", "energy_above_hull_meV_per_atom": 40, "magnetic_order": "none"}, "notes_on_the_results": {"notes": ["By Löwdin's projections in the DFT code, Ir's d orbitals hold 8.03 electrons, and dxy + dx²−y² − (dxz + dyz)/2 − dz² is −0.19, with z along the axis of Vzz. These counts move charge from anions to cations, so they compare only between sites with like neighbours, and to about 0.03 electron. A positive imbalance makes Vzz more positive, but uneven p orbitals, which aren't counted, often outweigh it.", "The gradient at Ir is less sure than the known error says.", "At La, Rh, Sn and P, a coarser mesh of k-points may change the gradient by up to a quarter, or by 0.04 × 10²¹ V/m² where it is small."]}, "run_times": {"this_property": ["r²SCAN single point with electric field gradients (10 atoms, 2,000 k-points): 2.1 min on 4 vCPUs (Intel Xeon).", "r²SCAN single point with electric field gradients on a coarser k-mesh as a check (10 atoms, 968 k-points): 46 s on 4 vCPUs (Intel Xeon).", "r²SCAN single point (10 atoms, 432 k-points): 31 s on 4 vCPUs (Intel Xeon).", "Together these used 14 vCPU-minutes."]}}